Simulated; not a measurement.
{"formula": "C12H8CdN8S2", "space_group": "P-1", "property": "vacancy", "of": {"defect": "Cd vacancy", "charge": 0}, "method": {"name": "r²SCAN+rVV10 supercell, relaxed in a fixed cell", "program": "dft", "known_error": "In 25 pure metals the vacancy's energy was 0.3 eV from the measured one on average and up to 1.1 eV off, and five vacancies other than O's in compounds with a gap were 0.2 to 1.1 eV too low; no alloy or metallic compound was checked, and of magnetic compounds only two oxides, whose O vacancies were 0.3 and 0.9 eV too high."}, "notes": ["Only the neutral defect was calculated, though in a crystal with a gap a charged one may cost less.", "The remaining notes are on the crystal's structure and ground state.", "The gap in r²SCAN+rVV10 is typically 20 to 30% too narrow, by our tests."], "structure": {"cell": {"a": 5.491, "b": 7.176, "c": 9.363, "alpha": 94.81, "beta": 102.77, "gamma": 94.49}, "sites": [["Cd", "1a", 0, 0, 0], ["C", "2i", 0.0624, 0.796, 0.4357], ["C", "2i", 0.252, 0.1771, 0.7438], ["C", "2i", 0.3076, 0.3817, 0.4044], ["C", "2i", 0.3489, 0.3765, 0.5558], ["C", "2i", 0.4376, 0.7729, 0.9123], ["C", "2i", 0.459, 0.5065, 0.3486], ["N", "2i", 0.0513, 0.088, 0.7701], ["N", "2i", 0.1499, 0.8949, 0.3439], ["N", "2i", 0.1899, 0.2541, 0.6148], ["N", "2i", 0.3837, 0.1413, 0.107], ["H", "2i", 0.1716, 0.7556, 0.5371], ["H", "2i", 0.1632, 0.2872, 0.3294], ["H", "2i", 0.4407, 0.1859, 0.81], ["H", "2i", 0.4276, 0.5108, 0.2307], ["S", "2i", 0.1883, 0.6554, 0.9389]], "relaxed_in": "r²SCAN+rVV10", "starting_structure": "a measured one from the Crystallography Open Database"}, "values": {"formation_energy_with_its_atom_put_in_its_element_eV": null, "element_as": null, "change_of_net_moment_muB": null}, "ground_state": {"method": "r²SCAN+rVV10", "program": "dft", "energy_above_hull_meV_per_atom": 263, "magnetic_order": "none"}, "notes_on_the_results": {"notes": ["Its energy isn't settled. Of the 81 atoms over 5.3 Å away, it moves 1 by more than the 0.5 Å that is allowed. The largest such move is H's 0.55 Å, so the supercell may be too small for it, or the crystal unstable. With the atom put back, the supercell doesn't return to the crystal's state, but stays 1.56 eV above it. In a supercell of 124 atoms that repeats every 11.4 Å, the calculation gave 4.75 eV for the vacancy, against hcp Cd (space group P6_3/mmc). Relaxed again without the vacancy, the supercell stays 1.56 eV above the undistorted crystal, so the vacancy is set against the undistorted one, with only 0.05 eV taken off for that. A lone vacancy's energy in this crystal may be very different, so nothing here counts as a value. A learned potential (PET-OMat) gave DFT its first guess. Four further starting structures for DFT had a new bond between two of the vacancy's anions. One of those gave the lowest form, though those anions moved apart again."]}, "run_times": {"this_property": ["The learned potential PET-OMat, relaxations of a supercell with a vacancy (123 atoms, 1 defect position): 5.4 min on 16 vCPUs (AMD EPYC).", "r²SCAN+rVV10 relaxation in a fixed cell, 12 runs (4 k-points): from 33 s (123 atoms, 12 steps) to 2.4 min (123 atoms, spin-polarised, 14 steps) on 16 vCPUs (AMD EPYC), summing to 17 min.", "r²SCAN+rVV10 single point, 26 runs: from 8 s (31 atoms, 48 k-points) to 46 s (123 atoms, 4 k-points, spin-polarised) on 16 vCPUs (AMD EPYC), summing to 13 min.", "r²SCAN+rVV10 single point (31 atoms, 16 k-points): 15 s on 4 vCPUs (AMD EPYC).", "Together these used 9.5 vCPU-hours.", "Its runs, timed or not, include those on the perfect crystal, but not any shared ones behind its element's energy."]}}